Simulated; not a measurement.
{"formula": "Y3Rh2PtIn3", "space_group": "P-62m", "property": "relaxed structure and formation energy", "method": {"name": "r²SCAN", "program": "dft", "known_error": "On alloys and other crystals with few anions or none in our tests, it missed measured formation enthalpies by 0.05 eV per atom and volumes by 1.5% on average. Its competing phases and elements may have used any of our builds. Put on one zero, their energies agreed within 0.13 meV per atom in nine of ten, but about one magnetic run in fifty ended in another state."}, "notes": ["A learned potential took the relaxation's first steps, and DFT finished it. No distortion of lower symmetry was looked for, except any that an order of spins or orbitals brings, so the crystal may be unstable against one.", "The values with spin–orbit coupling rest on a further run, with no atom moved. All the others leave it out.", "The hull is built from a list of measured and predicted phases of these elements, in the same method. Most of those were relaxed by a learned potential and then loosely by DFT, which in a few left the potential's cell as it was.", "In our tests the cohesive energies of 22 transition metals missed by 0.4 eV per atom on average, and a compound carries its elements' errors in proportion.", "The states at the Fermi level are averaged over about 0.1 eV.", "The formation energy is relative to hcp Y (ferromagnetic in r²SCAN, unlike the real metal; the moments lower that metal by about 40 meV per Y atom), fcc Rh, fcc Pt and tetragonal In.", "Our list of phases has no other structure of this formula, so none was compared."], "structure": {"cell": {"a": 7.513, "c": 3.932}, "sites": [["Y", "3f", 0.4067, 0, 0], ["Rh", "2d", "1/3", "2/3", 0.5], ["Pt", "1a", 0, 0, 0], ["In", "3g", 0.7397, 0, 0.5]], "relaxed_in": "r²SCAN", "before_relaxation": {"source": "a calculated one from the Open Quantum Materials Database", "space_group": "P-62m", "cell": {"a": 7.593, "c": 3.903}, "sites": [["Y", "3f", 0.4059, 0, 0], ["Rh", "2d", "1/3", "2/3", 0.5], ["Pt", "1a", 0, 0, 0], ["In", "3g", 0.7373, 0, 0.5]]}}, "values": {"formation_energy_eV_per_atom": -0.912, "energy_above_hull_meV_per_atom": 28, "cohesive_energy_eV_per_atom": 4.93, "band_gap_eV": 0.0, "states_at_fermi_level_per_eV_per_atom": 0.55, "unenhanced_sommerfeld_coefficient_mJ_per_K2_per_mol_of_atoms": 1.29, "density_g_per_cm3": 8.74, "volume_Å3_per_atom": 21.36, "magnetic_order": "none", "formation_energy_with_spin_orbit_eV_per_atom": -0.907, "band_gap_with_spin_orbit_eV": 0.0, "states_at_fermi_level_with_spin_orbit_per_eV_per_atom": 0.55, "dimensions_of_bonding": 3, "is_polar": false, "nearest_neighbours_Å": {"Pt–In": 2.77, "Rh–In": 2.82, "Y–Rh": 3.01}, "neighbours": {"Y": "4 Rh at 3.01 Å, 1 Pt at 3.06 Å and 6 In (2 at 3.18 and 4 at 3.32 Å)", "Rh": "3 In at 2.82 Å and 6 Y at 3.01 Å", "Pt": "6 In at 2.77 Å and 3 Y at 3.06 Å", "In": "2 Pt at 2.77 Å, 2 Rh at 2.82 Å, 6 Y (2 at 3.18 and 4 at 3.32 Å) and 2 In at 3.39 Å"}, "shortest_distances_of_other_pairs_Å": {"Y–Y": 3.93, "Rh–Rh": 3.93, "Pt–Pt": 3.93}, "lowest_mixture_of_other_formulas": [{"formula": "Y3RhPt2In3", "space_group": "P-62m", "share_of_atoms": 0.5, "formation_energy_eV_per_atom": -1.042, "structure_is_from": "OQMD"}, {"formula": "YRhIn", "space_group": "Pnma", "share_of_atoms": 0.5, "formation_energy_eV_per_atom": -0.839, "structure_is_by_analogy": true}], "energy_above_that_mixture_meV_per_atom": 28}, "notes_on_the_results": {"notes": ["No lower state came from starting with parallel or opposed spins."]}, "run_times": {"relaxation_and_ground_state": ["The learned potential PET-MAD, first guess at the structure, which DFT may not use (9 atoms): 12 s on 4 vCPUs (Intel Xeon).", "r²SCAN single point, 11 runs: from 10 s (9 atoms, 225 k-points, light settings) to 53 s (18 atoms, 5×5×5 k-mesh, spin-polarised, light settings) on 4 vCPUs, summing to 4.2 min.", "r²SCAN single point (18 atoms, 162 k-points, spin-polarised, light settings): 34 s on 16 vCPUs (AMD EPYC).", "r²SCAN relaxation (9 atoms, 250 k-points, 4 steps): 27 s on 4 vCPUs (AMD EPYC).", "r²SCAN relaxation (9 atoms, 637 k-points, 5 steps): 15 s on 16 vCPUs (AMD EPYC).", "r²SCAN single point with band energies (9 atoms, 270 k-points, bands at 128 k-points): 12 s on 16 vCPUs (AMD EPYC).", "r²SCAN single point with density of states (9 atoms, 128 k-points, 1,024-point k-mesh for the density of states): 34 s on 4 vCPUs (AMD EPYC).", "r²SCAN+SOC single point with density of states (9 atoms, 128 k-points, 1,024-point k-mesh for the density of states): 25 s on 16 vCPUs (AMD EPYC).", "Together these used 45 vCPU-minutes."]}}